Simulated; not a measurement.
{"formula": "LaYSn", "space_group": "I4/mmm", "property": "magnetic moments under pressure", "method": {"name": "r²SCAN, from cells of slightly less and more volume with the shape and atoms relaxed, at 0 K", "program": "dft", "known_error": "In our tests of r²SCAN on three strongly magnetic metals, the net moment's fall with pressure was within 12% of the measured one in two of them, but three times too small in YFe₂, and in 29 crystals whose d ln m/d ln V was 1 or more, another meta-GGA found no magnetic order in half, and typically differed by a factor of two in the rest."}, "notes": ["The values leave out spin–orbit coupling.", "The remaining notes are on the crystal's structure and ground state.", "r²SCAN can give a metal moments that are too large, or that the real one lacks, and can choose the wrong order."], "values": {"log_moment_slope_with_log_volume": 0.49, "hydrostatic_bulk_modulus_GPa": 53.2}, "structure": {"cell": {"a": 4.732, "c": 17.424}, "sites": [["La", "4e", 0, 0, 0.1782], ["Y", "4c", 0, 0.5, 0], ["Sn", "4e", 0, 0, 0.3722]], "relaxed_in": "r²SCAN", "starting_structure": "a calculated one from the Alexandria database"}, "ground_state": {"method": "r²SCAN", "program": "dft", "energy_above_hull_meV_per_atom": 0, "magnetic_order": "ferromagnetic"}, "notes_on_the_results": {"notes": ["With 2% less and more volume (steps of 0.02 in ln V), and the shape and atoms relaxed, in the same magnetic order, the pressure changes by +1.10 and −1.03 GPa, which is a bulk modulus of 53.2 GPa. Each 1% of volume changes a by 0.37% and c by 0.26%.", "The integral of the spin density's size, which is 0.41 μB per atom, changes by −1.09% when squeezed and by +0.87% when stretched, so d ln m/d ln V is 0.49. The net moment changes by −0.006 and +0.003 μB per formula unit."]}, "run_times": {"this_property": ["r²SCAN relaxation in a fixed cell, 5 runs (6 atoms, 512 k-points, spin-polarised): from 12 s (1 step) to 35 s (3 steps) on 16 vCPUs (Intel Xeon), summing to 1.7 min."]}}